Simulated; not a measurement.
{"formula": "Fe2Ir3", "space_group": "R-3m", "property": "orbital make-up of the electronic states", "method": {"name": "r²SCAN, with Löwdin's projections of the states", "program": "our DFT code", "known_error": "In our tests on 61 crystals, our DFT code and VASP agreed within 0.05 eV on a centre and 1 point on a share nine times in ten, but another choice of orbitals often changes a share by 10 to 60% of itself, and typically moves a centre by 0.1 eV, or by 0.3 for an early metal's d and 0.7 for a metal's p."}, "notes": ["Our DFT code projects the states on free atoms' orbitals, made orthogonal by Löwdin's method, and our own script averages over energy, so counts and shares are approximate.", "A shell's centre is the mean energy of the middle 80% of its filled states, over all its element's atoms, and its marks are the means around their 10% and 90% points. Its count includes its share of the bonds, so a formally empty shell has one too.", "Energies are from the Fermi level, and states are counted down to −12 eV. A shell may have gaps between its marks, so its centre is a mean and needn't be a level. Weight in a distant band can pull a mark far out, and the centre too.", "Densities of states are of both spins, and are converged to about 5%, except beside narrow peaks and in dips. Those at the Fermi level are averaged over about 0.1 eV, so beside a steep edge they take in its tail.", "The rest of the states lies in shells that aren't named, such as most elements' outer s, or in no orbital, as between the atoms. Most metals' empty p shells aren't projected on, so their neighbours' counts and shares take in part of that weight.", "These states are calculated without spin–orbit coupling, which would split Ir 5d.", "The remaining notes are on the crystal's structure and ground state.", "r²SCAN puts the magnetic metals Cr, Fe and Co too low in energy beside many of their compounds, so one that has been made can seem unstable, most of all where that element is among its competing phases.", "r²SCAN can give a metal moments that are too large, or that the real one lacks, and can choose the wrong order."], "values": {"filled_shells": {"Fe 3d": {"electrons_per_atom": 6.6, "centre_eV": -3.21, "lower_mark_eV": -5.5, "upper_mark_eV": -0.8}, "Ir 5d": {"electrons_per_atom": 8.0, "centre_eV": -3.63, "lower_mark_eV": -6.4, "upper_mark_eV": -0.9}}, "states_at_the_fermi_level_per_eV_per_atom": 0.88, "mean_states_per_eV_per_atom_in_ranges_from_the_fermi_level": {"−1.5 to 0 eV": 1.05, "−0.3 to 0 eV": 0.92, "0 to 0.3 eV": 0.9, "0 to 1.5 eV": 0.89}, "shares_at_the_fermi_level_percent": {"Ir 5d": 59, "Fe 3d": 33, "the rest": 8}, "states_at_the_fermi_level_per_eV_per_atom_of_its_element": {"Fe 3d": 0.72, "Ir 5d": 0.87}}, "structure": {"cell": {"a": 2.697, "c": 32.188}, "sites": [["Fe", "6c", 0, 0, 0.3991], ["Ir", "3a", 0, 0, 0], ["Ir", "6c", 0, 0, 0.2025]], "relaxed_in": "r²SCAN", "starting_structure": "a calculated one from the Alexandria database"}, "ground_state": {"method": "r²SCAN", "program": "our DFT code", "energy_above_hull_meV_per_atom": 88, "magnetic_order": "antiferromagnetic"}, "notes_on_the_results": {"notes": ["Within 1.5 eV of the Fermi level the density of states, per eV and atom and averaged over about 0.1 eV, is highest (1.53) at −1.25 eV. Within 1.5 eV of the Fermi level it is lowest (0.59) at +0.65 eV."]}, "run_times": {"this_property": ["Our DFT code, r²SCAN single point with density of states (5 atoms, 15×15×15 k-mesh, 28×28×28 k-mesh for the density of states, spin-polarised): 2.2 min on 16 vCPUs (AMD EPYC)."]}}